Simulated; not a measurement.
{"formula": "MnSbS2Br", "space_group": "C2/m", "property": "refractive index and optical absorption", "method": {"name": "r²SCAN+rVV10 by independent particles, moved to HSE06's gap, without excitons, local fields, phonons or spin–orbit coupling", "program": "dft", "known_error": "We have no test on magnets, and in our tests on 54 other crystals with direct gaps over 1.2 eV, it missed the refractive index measured below the gap by 3% on average."}, "notes": ["In a magnet one shift for all transitions is crude, and those within an ion's own shell, which colour many such crystals, are missing. Local fields would lower the index and the absorption most for light polarised perpendicular to its layers. In our tests on four layered semiconductors, that index less the one within the layers was 0.2 to 0.6 too high, so a large birefringence may be half the real one, and a small one many times too small or of the wrong sign. If p, d or f levels of Sb form a band edge, spin–orbit coupling mixes them, which can brighten a weak or forbidden transition, though not one that parity forbids, and can shrink the spread between polarisations.", "Spin–orbit coupling, which is left out, narrows the band gap by an estimated 0.06 eV, and may move the onsets by as much.", "The onsets share the error of HSE06's gap. We have no test on such magnets, and in our tests on 44 magnetic insulators of 3d metals HSE06 missed the measured gap by 0.7 eV on average.", "The remaining notes are on the crystal's structure and ground state.", "Without a U, the gap in r²SCAN+rVV10 of a compound with moments on an open d shell can be several times too narrow.", "r²SCAN+rVV10 can choose the wrong magnetic order, or give one to a crystal that really has none."], "values": {"refractive_index_at_long_wavelengths": 2.81, "electronic_permittivity": 7.91, "refractive_index_at_589_nm": 3.11, "refractive_index_at_589_nm_by_polarisation": {"at 29° from c": 2.81, "at 31° from a": 3.22, "nearly perpendicular to the ac plane": 3.27}, "birefringence_at_long_wavelengths": 0.323, "birefringence_at_589_nm": 0.458, "abbe_number": null, "onset_of_direct_absorption_at_1_per_μm_eV": 2.7, "onset_above_band_gap_eV": 0.45, "onset_of_direct_absorption_at_10_per_μm_eV": 3.01, "direct_absorption_at_589_nm_per_μm": 0, "efficiency_of_an_ideal_solar_cell_0.5_μm_thick_by_direct_absorption_percent": 7.9}, "structure": {"cell": {"a": 12.559, "b": 3.84, "c": 9.47, "beta": 91.63}, "sites": [["Mn", "2a", 0, 0, 0], ["Mn", "2c", 0, 0, 0.5], ["Sb", "4i", 0.2908, 0, 0.1921], ["S", "4i", 0.0728, 0, 0.7571], ["S", "4i", 0.361, 0, 0.9489], ["Br", "4i", 0.3655, 0, 0.5672]], "relaxed_in": "r²SCAN+rVV10", "starting_structure": "a measured one from the Crystallography Open Database"}, "ground_state": {"method": "r²SCAN+rVV10", "program": "dft", "energy_above_hull_meV_per_atom": 0, "magnetic_order": "antiferromagnetic"}, "notes_on_the_results": {"notes": ["Every transition is moved up by 0.77 eV, which makes the least direct gap 2.42 eV, as in HSE06. The band gap in HSE06 is 2.26 eV, and without phonons nothing is absorbed between the two.", "The transition across r²SCAN+rVV10's least direct gap is forbidden or nearly so: its Kane energy 2|p|²/m is under 0.01 eV. The first transition at that point whose mean Kane energy is 1 eV or more lies 0.78 eV higher.", "Some polarisation reaches 1 per μm at 2.64 eV, and at 2.76 eV all of them do, a spread of 0.13 eV. The first polarisation lies at 32° from a and the last at 35° from c, 89° apart.", "Up to 9 eV, the mean ε₂, smoothed, has peaks of 12 at 4.1 eV and 11 at 5.1 eV.", "The mean index rises by 0.3224 from 656 to 486 nm, for an Abbe number of 6.5, which doesn't count, since the crystal absorbs at or near those wavelengths.", "Sunlight (AM1.5G) offers 9.7 mA/cm² above the band gap of 2.26 eV, of which a film 500 nm thick on a mirror, with no reflection at its front, absorbs 4.5 by direct transitions. With only the radiative loss of a perfect absorber with that gap, a film's efficiency would be 7.9%."]}, "run_times": {"this_property": ["HSE06 single point with band energies (20 atoms, 18 k-points, bands at 7 k-points, spin-polarised): 62 s on 16 vCPUs (AMD EPYC).", "r²SCAN+rVV10 single point with independent-particle optics, 2 runs (20 atoms, 80 k-points, spin-polarised): 45 s (1 k-point for the optics, 54 empty bands) and 22 min (105 empty bands) on 16 vCPUs (AMD EPYC).", "Together these used 6.3 vCPU-hours."]}}